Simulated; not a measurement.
{"series": "Ions by the loss of Cl from IrFClₙ, in the gas", "what_changes": "the number of Cl ligands, n", "about": "These values are gathered from the members' own records, and the series may have further members that aren't given here. A pair of members is compared in the methods that have both. The methods disagree on it if two put it in opposite orders, each by more than any stated margin, and it's otherwise too close to tell if one is within that margin. Signs are counted likewise. A percentage is null where the mean size is within the margin. Agreement between methods doesn't show that they're right.", "quantities": [{"quantity": "the threshold at 0 K of dissociative attachment, with the electron on what is lost, in eV", "methods_and_checks": ["A threshold is the least energy that an electron has to bring for the parts at rest, with no barrier or resonance calculated, and a negative one means that the step gives out energy. Single points in PySCF, in a triple-zeta basis with diffuse functions (quadruple zeta for CCSD(T)), on ωB97X-D3(BJ) structures, with a shared spin–orbit shift and, unless the value is vertical, zero-point energy. A member may never have been made. Each ion has the lowest form that any start reached. Other isomers weren't searched for, and may lie lower. Thresholds of attachment aren't checked against measurements."], "members": [{"member": "e⁻ + IrFCl → IrF + Cl⁻", "note": "The spin–orbit shift, which is only rough for a transition metal's ions, is 0.35 eV for this value.", "ωB97M-V": 0.47, "PBE0-D3(BJ)": 0.63, "r²SCAN-D4": 0.7, "B2GP-PLYP-D3(BJ)": 0.55, "CCSD(T)": 0.59}, {"member": "e⁻ + IrFCl2 → IrFCl + Cl⁻", "ωB97M-V": -1.17, "PBE0-D3(BJ)": -0.89, "r²SCAN-D4": -0.8, "B2GP-PLYP-D3(BJ)": -1.01, "CCSD(T)": -1.09}, {"member": "e⁻ + IrFCl3 → IrFCl2 + Cl⁻", "ωB97M-V": -1.32, "PBE0-D3(BJ)": -1.0, "r²SCAN-D4": -0.72, "B2GP-PLYP-D3(BJ)": -1.08, "CCSD(T)": -1.19}], "agreement": {"margin": 0.05, "all methods": {"on_each_member's_sign": {"agree": 3, "disagree": 0}, "on_each_pair's_order": {"agree": 2, "disagree": 1}}, "PBE0-D3(BJ) against ωB97M-V": {"on_each_member's_sign": {"agree": 3, "disagree": 0}, "on_each_pair's_order": {"agree": 3, "disagree": 0}, "mean_difference": 0.253, "mean_absolute_difference_as_percent_of_the_mean_size": 25.7, "mean_absolute_difference_in_changes_between_members_as_percent_of_their_mean_size": 8.9}, "r²SCAN-D4 against ωB97M-V": {"on_each_member's_sign": {"agree": 3, "disagree": 0}, "on_each_pair's_order": {"agree": 2, "disagree": 1}, "mean_difference": 0.4, "mean_absolute_difference_as_percent_of_the_mean_size": 40.5, "mean_absolute_difference_in_changes_between_members_as_percent_of_their_mean_size": 20.7}, "B2GP-PLYP-D3(BJ) against ωB97M-V": {"on_each_member's_sign": {"agree": 3, "disagree": 0}, "on_each_pair's_order": {"agree": 3, "disagree": 0}, "mean_difference": 0.16, "mean_absolute_difference_as_percent_of_the_mean_size": 16.2, "mean_absolute_difference_in_changes_between_members_as_percent_of_their_mean_size": 8.9}, "CCSD(T) against ωB97M-V": {"on_each_member's_sign": {"agree": 3, "disagree": 0}, "on_each_pair's_order": {"agree": 3, "disagree": 0}, "mean_difference": 0.11, "mean_absolute_difference_as_percent_of_the_mean_size": 11.1, "mean_absolute_difference_in_changes_between_members_as_percent_of_their_mean_size": 2.8}}}, {"quantity": "the threshold at 0 K of dissociative ionisation, in eV", "methods_and_checks": ["A threshold is the least energy that an electron has to bring for the parts at rest, with no barrier or resonance calculated, and a negative one means that the step gives out energy. Single points in PySCF, in a triple-zeta basis with diffuse functions (quadruple zeta for CCSD(T)), on ωB97X-D3(BJ) structures, with a shared spin–orbit shift and, unless the value is vertical, zero-point energy. A member may never have been made. Each ion has the lowest form that any start reached. Other isomers weren't searched for, and may lie lower. The check that follows covers only the members that are marked as within it. On 16 measured thresholds of dissociative ionisation (of halomethanes, three hydrides and three carbonyls), ωB97M-V is off by a mean of 0.25 eV (2.1%), which passes the limit of 3% that was set beforehand, as do its trends."], "members": [{"member": "e⁻ + IrFCl → IrF⁺ + Cl + 2 e⁻", "ωB97M-V": 13.4, "PBE0-D3(BJ)": 13.49, "r²SCAN-D4": 13.76, "B2GP-PLYP-D3(BJ)": 13.48, "CCSD(T)": 13.49}, {"member": "e⁻ + IrFCl2 → IrFCl⁺ + Cl + 2 e⁻", "ωB97M-V": 12.7, "PBE0-D3(BJ)": 12.64, "r²SCAN-D4": 12.74, "B2GP-PLYP-D3(BJ)": 12.66, "CCSD(T)": 12.63}, {"member": "e⁻ + IrFCl3 → IrFCl2⁺ + Cl + 2 e⁻", "note": "The methods disagree on the spin of IrFCl2⁺: the quartet is lower in r²SCAN-D4, by up to 0.03 eV. The relaxed IrFCl2⁺ is taken as the doublet in every method.", "ωB97M-V": 12.2, "PBE0-D3(BJ)": 12.28, "r²SCAN-D4": 12.4, "B2GP-PLYP-D3(BJ)": 12.09, "CCSD(T)": 12.15}], "agreement": {"margin": 0.05, "all methods": {"on_each_member's_sign": {"agree": 3, "disagree": 0}, "on_each_pair's_order": {"agree": 3, "disagree": 0}}, "PBE0-D3(BJ) against ωB97M-V": {"on_each_member's_sign": {"agree": 3, "disagree": 0}, "on_each_pair's_order": {"agree": 3, "disagree": 0}, "mean_difference": 0.0367, "mean_absolute_difference_as_percent_of_the_mean_size": 0.6, "mean_absolute_difference_in_changes_between_members_as_percent_of_their_mean_size": 12.5}, "r²SCAN-D4 against ωB97M-V": {"on_each_member's_sign": {"agree": 3, "disagree": 0}, "on_each_pair's_order": {"agree": 3, "disagree": 0}, "mean_difference": 0.2, "mean_absolute_difference_as_percent_of_the_mean_size": 1.6, "mean_absolute_difference_in_changes_between_members_as_percent_of_their_mean_size": 26.7}, "B2GP-PLYP-D3(BJ) against ωB97M-V": {"on_each_member's_sign": {"agree": 3, "disagree": 0}, "on_each_pair's_order": {"agree": 3, "disagree": 0}, "mean_difference": -0.0233, "mean_absolute_difference_as_percent_of_the_mean_size": 0.6, "mean_absolute_difference_in_changes_between_members_as_percent_of_their_mean_size": 15.8}, "CCSD(T) against ωB97M-V": {"on_each_member's_sign": {"agree": 3, "disagree": 0}, "on_each_pair's_order": {"agree": 3, "disagree": 0}, "mean_difference": -0.01, "mean_absolute_difference_as_percent_of_the_mean_size": 0.5, "mean_absolute_difference_in_changes_between_members_as_percent_of_their_mean_size": 13.3}}}, {"quantity": "the threshold at 0 K of dissociative attachment, with the electron on what remains, in eV", "methods_and_checks": ["A threshold is the least energy that an electron has to bring for the parts at rest, with no barrier or resonance calculated, and a negative one means that the step gives out energy. Single points in PySCF, in a triple-zeta basis with diffuse functions (quadruple zeta for CCSD(T)), on ωB97X-D3(BJ) structures, with a shared spin–orbit shift and, unless the value is vertical, zero-point energy. A member may never have been made. Each ion has the lowest form that any start reached. Other isomers weren't searched for, and may lie lower. Thresholds of attachment aren't checked against measurements."], "members": [{"member": "e⁻ + IrFCl → IrF⁻ + Cl", "ωB97M-V": 2.45, "PBE0-D3(BJ)": 2.42, "r²SCAN-D4": 2.49, "B2GP-PLYP-D3(BJ)": 2.3, "CCSD(T)": 2.21}, {"member": "e⁻ + IrFCl2 → IrFCl⁻ + Cl", "ωB97M-V": -0.35, "PBE0-D3(BJ)": -0.11, "r²SCAN-D4": 0.09, "B2GP-PLYP-D3(BJ)": -0.34, "CCSD(T)": -0.43}, {"member": "e⁻ + IrFCl3 → IrFCl2⁻ + Cl", "ωB97M-V": -1.14, "PBE0-D3(BJ)": -0.63, "r²SCAN-D4": -0.15, "B2GP-PLYP-D3(BJ)": -0.84, "CCSD(T)": -1.0}], "agreement": {"margin": 0.05, "all methods": {"on_each_member's_sign": {"agree": 2, "disagree": 1}, "on_each_pair's_order": {"agree": 3, "disagree": 0}}, "PBE0-D3(BJ) against ωB97M-V": {"on_each_member's_sign": {"agree": 3, "disagree": 0}, "on_each_pair's_order": {"agree": 3, "disagree": 0}, "mean_difference": 0.24, "mean_absolute_difference_as_percent_of_the_mean_size": 19.8, "mean_absolute_difference_in_changes_between_members_as_percent_of_their_mean_size": 15.0}, "r²SCAN-D4 against ωB97M-V": {"on_each_member's_sign": {"agree": 2, "disagree": 1}, "on_each_pair's_order": {"agree": 3, "disagree": 0}, "mean_difference": 0.49, "mean_absolute_difference_as_percent_of_the_mean_size": 37.3, "mean_absolute_difference_in_changes_between_members_as_percent_of_their_mean_size": 26.5}, "B2GP-PLYP-D3(BJ) against ωB97M-V": {"on_each_member's_sign": {"agree": 3, "disagree": 0}, "on_each_pair's_order": {"agree": 3, "disagree": 0}, "mean_difference": 0.0533, "mean_absolute_difference_as_percent_of_the_mean_size": 11.7, "mean_absolute_difference_in_changes_between_members_as_percent_of_their_mean_size": 12.5}, "CCSD(T) against ωB97M-V": {"on_each_member's_sign": {"agree": 3, "disagree": 0}, "on_each_pair's_order": {"agree": 3, "disagree": 0}, "mean_difference": -0.06, "mean_absolute_difference_as_percent_of_the_mean_size": 11.7, "mean_absolute_difference_in_changes_between_members_as_percent_of_their_mean_size": 10.6}}}]}